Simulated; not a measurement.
{"formula": "Nb4C3As", "space_group": "P6_3/mmc", "property": "plasma frequency and Fermi velocity", "method": {"name": "r²SCAN", "program": "The DFT code and BoltzTraP2 26.3.1", "known_error": "In our tests on 28 metals, its plasma frequencies missed the measured ones by 13% in the median and were mostly too high, most of all in the magnets Fe and FeSn, at 1.7 and 2.6 times the measured."}, "notes": ["BoltzTraP2 interpolated the bands from 616 irreducible k-points. The sums over the Fermi surface are at 300 K, without spin–orbit coupling. The plasma frequency is Drude's, unscreened. All electrons are taken to have one mean free path λ, which isn't calculated. Correlations that make electrons heavier are left out."], "values": {"plasma_frequency_eV": 3.55, "rms_fermi_velocity_1e5_m_per_s": 5.11, "resistivity_times_mean_free_path_1e-16_ohm_m2": 20.9, "lowest_plasma_frequency_eV": 3.32, "highest_plasma_frequency_eV": 3.66, "resistivity_times_mean_free_path_along_best_axis_1e-16_ohm_m2": 19.7, "resistivity_times_mean_free_path_along_worst_axis_1e-16_ohm_m2": 23.8}, "structure": {"cell": {"a": 3.227, "c": 22.591}, "sites": [["Nb", "4e", 0, 0, 0.1655], ["Nb", "4f", "1/3", "2/3", 0.0589], ["C", "2a", 0, 0, 0], ["C", "4f", "1/3", "2/3", 0.6137], ["As", "2c", "1/3", "2/3", 0.25]], "relaxed_in": "r²SCAN", "starting_structure": "a calculated one from the Open Quantum Materials Database"}, "ground_state": {"method": "r²SCAN", "program": "dft", "energy_above_hull_meV_per_atom": 22, "magnetic_order": "none"}, "notes_on_the_results": {"notes": ["The plasma frequency is 3.66 eV in the ab plane and 3.32 along c, with a root mean square of 3.55. On their own k-mesh, these sums have 0.24 states per eV and atom at the Fermi level.", "The resistivity times λ is 19.7 × 10⁻¹⁶ Ω m² in the ab plane and 23.8 along c, with a harmonic mean of 20.9."]}, "run_times": {"this_property": ["r²SCAN single point with band energies, 7 runs (16 atoms, 288 k-points): from 7 s (bands at 48 k-points) to 23 s (bands at 320 k-points) on 16 vCPUs (AMD EPYC), summing to 1.9 min.", "BoltzTraP2, band interpolation and Boltzmann transport, 4 runs (16 atoms, 8 bands): from 5 s (48 irreducible k-points) to 11 s (616 irreducible k-points) on 4 vCPUs (Intel Xeon), summing to 26 s.", "Together these used 32 vCPU-minutes."]}}